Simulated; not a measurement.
{"formula": "Ag2O3", "space_group": "Fdd2", "property": "infrared spectrum", "method": {"name": "r²SCAN, from the harmonic vibrations at Γ and the Born charges", "program": "dft", "known_error": "In our tests of r²SCAN on 200 measured infrared and Raman lines of 41 crystals, half of the frequencies were within 1.6% and nine in ten within 7%, soft ones worst, but no intensity was compared with a measurement."}, "notes": ["By symmetry, the optical modes are 7A2, seen in Raman spectra alone; and 6A1 + 7B1 + 7B2, seen in both Raman and infrared spectra.", "The lines are at their harmonic, transverse frequencies. Stability away from Γ wasn't calculated. Only some are described one by one, mostly the strongest. Intensities are areas, averaged over directions and for a mole of the formula as it's written. A relative one has the largest as 100, and is null where symmetry forbids the line. Brackets give the direction of the field that is absorbed. Only the main shares of the kinetic energy are given. A line with no motion named may still stretch bonds.", "The remaining notes are on the crystal's structure and ground state.", "In our tests on oxides and fluorides of Cu or Ag that is beyond divalent, the gap in r²SCAN was typically 45 to 65% narrower than HSE06's, which may itself be too wide."], "caution": "Some of these results are doubtful; see the notes after them.", "values": {"infrared_active_lines": 20, "strongest_line_cm-1": 578, "its_intensity_km_per_mol": 631, "total_intensity_km_per_mol": 1650, "highest_polar_longitudinal_frequency_cm-1": 615, "lines": [{"frequency_cm-1": 108, "symmetry": "A2", "relative_intensity": null, "raman_active": true, "kinetic_energy": "Ag 93%"}, {"frequency_cm-1": 499, "symmetry": "B1 (∥ a)", "relative_intensity": 5, "raman_active": true, "kinetic_energy": "O 99%", "motion": "stretches Ag–O"}, {"frequency_cm-1": 532, "symmetry": "A1 (∥ c)", "relative_intensity": 21, "raman_active": true, "kinetic_energy": "O 82%, Ag 18%", "motion": "stretches Ag–O"}, {"frequency_cm-1": 546, "symmetry": "B1 (∥ a)", "relative_intensity": 10, "raman_active": true, "kinetic_energy": "O 94%", "motion": "stretches Ag–O"}, {"frequency_cm-1": 554, "symmetry": "B2 (∥ b)", "relative_intensity": 3, "raman_active": true, "kinetic_energy": "O 89%", "motion": "stretches Ag–O"}, {"frequency_cm-1": 576, "symmetry": "B1 (∥ a)", "relative_intensity": 98, "raman_active": true, "kinetic_energy": "O 81%, Ag 19%", "motion": "stretches Ag–O"}, {"frequency_cm-1": 578, "symmetry": "A1 (∥ c)", "relative_intensity": 16, "raman_active": true, "kinetic_energy": "O 89%", "motion": "stretches Ag–O"}, {"frequency_cm-1": 578, "symmetry": "B2 (∥ b)", "relative_intensity": 100, "raman_active": true, "kinetic_energy": "O 85%, Ag 15%", "motion": "stretches Ag–O"}], "all_absorbing_lines_cm-1": [126, 133, 158, 164, 185, 199, 249, 273, 352, 365, 377, 479, 499, 505, 532, 546, 554, 576, 578, 578], "their_relative_intensities": [0, 0, 1, 0, 1, 0, 2, 1, 1, 0, 0, 1, 5, 0, 21, 10, 3, 98, 16, 100]}, "structure": {"cell": {"a": 10.497, "b": 12.904, "c": 3.694}, "sites": [["Ag", "16b", 0.1175, 0.2035, 0], ["O", "8a", 0, 0, 0.0864], ["O", "16b", 0.0173, 0.3323, 0.1198]], "relaxed_in": "r²SCAN", "starting_structure": "a measured one from the Crystallography Open Database"}, "ground_state": {"method": "r²SCAN", "program": "dft", "energy_above_hull_meV_per_atom": 86, "magnetic_order": "none"}, "notes_on_the_results": {"notes": ["The second strongest line, at 576 cm⁻¹, is 98% as strong as the strongest, so a small error could make them change places.", "The Born charges, as means over directions and each element's atoms, are 2.09 for Ag and −1.39 for O."]}, "run_times": {"this_property": ["r²SCAN DFPT Γ-point phonons, permittivity and Born charges with their ground state (10 atoms, 192 k-points, 192-point k-mesh for the field's response in a reduced basis): 6.0 min on 16 vCPUs (AMD EPYC)."]}}